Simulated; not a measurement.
{"formula": "YCoSn2", "space_group": "Cmcm", "property": "relaxed structure and formation energy", "method": {"name": "r²SCAN", "program": "dft", "known_error": "On magnetic metals in our tests, it missed measured formation enthalpies by 0.08 eV per atom and volumes by 2% on average. Its competing phases and elements may have used one too. Put on one zero, their energies agreed within 0.13 meV per atom in nine of ten, but about one magnetic run in fifty ended in another state."}, "notes": ["A learned potential took the relaxation's first steps, and DFT finished it. No distortion of lower symmetry was looked for, except any that an order of spins or orbitals brings, so the crystal may be unstable against one.", "The values with spin–orbit coupling rest on a further run, with no atom moved and the spins started along c. All the others leave it out.", "The hull is built from a list of measured and predicted phases of these elements, in the same method. Most of those were relaxed by a learned potential and then loosely by DFT, which in a few left the potential's cell as it was.", "In our tests the cohesive energies of 22 transition metals missed by 0.4 eV per atom on average, and a compound carries its elements' errors in proportion.", "The states at the Fermi level are averaged over about 0.1 eV.", "The formation energy is relative to hcp Y (ferromagnetic in r²SCAN, unlike the real metal; the moments lower that metal by about 40 meV per Y atom), ferromagnetic fcc Co (lower in r²SCAN than its usual form) and grey Sn.", "r²SCAN puts the magnetic metals Cr, Fe and Co too low in energy beside many of their compounds, so one that has been made can seem unstable, most of all where that element is among its competing phases. In our tests, the formation energies of CoSb, Co₂P, Zr₂Co, HfCo₂, FeGe, FeSi and Cr₃Si lay about 0.1 to 0.2 eV per atom above measured ones, but those of Pt's alloys with Cr or Fe (CrPt₃, FePt, FePt₃ and Fe₃Pt) lay about as far below. r²SCAN puts grey tin, the reference for Sn, about 0.1 eV per atom too far below white tin, the metal (against the real difference in Mehl et al., arXiv:2010.07168). So a metal's formation energy can be about 0.1 eV too high for each Sn atom, as our fit to measured intermetallics also finds, with a wide scatter. That changes its energy above the hull only where elemental Sn is a competing phase.", "r²SCAN can give a metal moments that are too large, or that the real one lacks, and can choose the wrong order."], "caution": "Some of these results are doubtful; see the notes after them.", "structure": {"cell": {"a": 4.221, "b": 10.814, "c": 7.262}, "sites": [["Y", "4c", 0, 0.0683, 0.25], ["Co", "4c", 0, 0.7932, 0.25], ["Sn", "8f", 0, 0.356, 0.047]], "relaxed_in": "r²SCAN", "before_relaxation": {"source": "a calculated one from the Alexandria database", "space_group": "Cmcm", "cell": {"a": 4.253, "b": 10.816, "c": 7.271}, "sites": [["Y", "4c", 0, 0.0659, 0.25], ["Co", "4c", 0, 0.7944, 0.25], ["Sn", "8f", 0, 0.3552, 0.0451]]}}, "values": {"formation_energy_eV_per_atom": -0.402, "energy_above_hull_meV_per_atom": 77, "cohesive_energy_eV_per_atom": 4.24, "band_gap_eV": 0.0, "states_at_fermi_level_per_eV_per_atom": 0.4, "unenhanced_sommerfeld_coefficient_mJ_per_K2_per_mol_of_atoms": 0.95, "density_g_per_cm3": 7.72, "volume_Å3_per_atom": 20.72, "magnetic_order": "antiferromagnetic", "kind_of_order_is_decided_in_this_method": true, "net_moment_μB_per_formula_unit": 0.0, "formation_energy_with_spin_orbit_eV_per_atom": -0.402, "band_gap_with_spin_orbit_eV": 0.0, "states_at_fermi_level_with_spin_orbit_per_eV_per_atom": 0.4, "dimensions_of_bonding": 3, "is_polar": false, "nearest_neighbours_Å": {"Co–Sn": 2.66, "Y–Co": 2.97}, "neighbours": {"Y": "3 Co (1 at 2.97 and 2 at 3.22 Å) and 10 Sn (4 at 3.13, 2 at 3.44 and 4 at 3.45 Å)", "Co": "6 Sn (4 at 2.66 and 2 at 2.69 Å) and 3 Y (1 at 2.97 and 2 at 3.22 Å)", "Sn": "3 Co (2 at 2.66 and 1 at 2.69 Å), 4 Sn (1 at 2.95 and 3 at 3.19 Å) and 5 Y (2 at 3.13, 1 at 3.44 and 2 at 3.45 Å)"}, "shortest_distances_of_other_pairs_Å": {"Y–Y": 3.92}, "lowest_mixture_of_other_formulas": [{"formula": "YSn2", "space_group": "Cmcm", "share_of_atoms": 0.75, "formation_energy_eV_per_atom": -0.639, "structure_is_from": "the Materials Project"}, {"formula": "Co", "share_of_atoms": 0.25}], "energy_above_that_mixture_meV_per_atom": 77}, "notes_on_the_results": {"notes": ["Learned potentials relaxed some other structures of this formula and put them higher, and DFT didn't calculate them, so one may still be lower.", "The relaxed crystal is itself among the listed phases, one from Alexandria."]}, "run_times": {"relaxation_and_ground_state": ["The learned potential PET-OMat, first guess at the structure, which DFT may not use (8 atoms): 8 s on 4 vCPUs (Intel Xeon).", "r²SCAN single point, 8 runs (8 atoms): from 13 s (72 k-points, spin-polarised) to 36 s (240 k-points, spin-polarised, light settings) on 4 vCPUs (AMD EPYC), summing to 3.1 min.", "r²SCAN single point, 11 runs (spin-polarised): from 13 s (16 atoms, 120 k-points, light settings) to 60 s (16 atoms, 288 k-points) on 16 vCPUs, summing to 5.0 min.", "r²SCAN relaxation, 2 runs (spin-polarised): 18 s (8 atoms, 240 k-points, 6 steps) and 46 s (16 atoms, 120 k-points, 5 steps) on 16 vCPUs (AMD EPYC).", "r²SCAN single point (16 atoms, 120 k-points, spin-polarised, light settings): 32 s on 16 vCPUs (AMD EPYC).", "r²SCAN single point with band energies (16 atoms, 288 k-points, bands at 427 k-points, spin-polarised): 2.0 min on 16 vCPUs (AMD EPYC).", "r²SCAN single point with density of states (16 atoms, 80 k-points, 640-point k-mesh for the density of states, spin-polarised): 48 s on 16 vCPUs (AMD EPYC).", "r²SCAN+SOC single point with density of states (16 atoms, 80 k-points, 640-point k-mesh for the density of states): 21 min on 16 vCPUs (AMD EPYC).", "Together these used 8.3 vCPU-hours."]}}